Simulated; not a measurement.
{"formula": "La3Pd5Si", "space_group": "Imma", "property": "surface energy and work function", "of": {"face": "(0 1 0)", "terminations": ["half a plane of Pd, with La at 0.78 Å beneath it as cut", "half a plane of Pd, with LaPdSi at 1.87 Å beneath it as cut"]}, "method": {"name": "r²SCAN on a slab", "program": "dft", "known_error": "In our r²SCAN tests, work functions were 0.2 eV too low on average and up to 0.7 (37 faces of 16 crystals), and five elements' mean surface energies within 21% of measurement; compounds' are untested."}, "notes": ["The surface stress is rough: in our test on one face of a metal, it went from 0.8 to 1.9 N/m with the mesh and the thickness.", "The cut leaves half of one plane on each side, and a face that ends in a whole plane can have very different values.", "The cut breaks 27.9 La–Pd (2.98 to 3.34 Å), 10.4 Pd–Pd (2.95 to 3.07 Å), 7.0 La–La (3.85 to 4.02 Å), 3.5 La–Si (3.20 Å) and 3.5 Pd–Si (2.51 Å) bonds per nm², for the two new faces together.", "The slab's two sides differ, so its energy and stress are their means, and any pair of numbers is in the order of the terminations.", "The slab is bare and stoichiometric. A learned potential (PET-OMat) chose its cut and starting positions, from which r²SCAN relaxed it, with its middle held. A reconstruction may have been missed, and no other thickness was tried."], "structure": {"cell": {"a": 7.476, "b": 13.204, "c": 7.683}, "sites": [["La", "4e", 0, 0.25, 0.6321], ["La", "8h", 0, 0.0489, 0.2693], ["Pd", "4c", 0.25, 0.25, 0.25], ["Pd", "16j", 0.1975, 0.1082, 0.9373], ["Si", "4e", 0, 0.25, 0.0378]], "relaxed_in": "r²SCAN", "starting_structure": "a calculated one from the Materials Project", "slab": {"atoms": 36, "thickness_A": 13.2, "surface_cell": {"a": 7.48, "b": 7.68, "gamma": 90.0}}}, "values": {"mean_surface_energy_J_per_m2": 1.26, "work_function_eV": [3.26, 4.07], "mean_tensile_surface_stress_averaged_over_directions_N_per_m": 0.9, "outer_atoms_move_out_from_slab_middle_A": [{"Pd": -0.3}, {"Pd": -0.2}]}, "ground_state": {"method": "r²SCAN", "program": "dft", "energy_above_hull_meV_per_atom": 0, "magnetic_order": "none"}, "notes_on_the_results": {"notes": ["Another cut of this face gives 1.19 J/m², as the mean of its two sides."]}, "run_times": {"this_property": ["The learned potential PET-OMat, first guess at the structure, which DFT may not use (18 atoms): 7 s on 4 vCPUs (Intel Xeon).", "The learned potential PET-OMat, screening and relaxations of candidate slabs, 3 runs (at most 112 atoms): from 75 s (1 face) to 10 min (13 faces) on 16 vCPUs (AMD EPYC), summing to 13 min.", "r²SCAN relaxation in a fixed cell, 7 runs (cell with vacuum): from 43 s (36 atoms, 25 k-points, 5 steps) to 3.4 min (72 atoms, 15 k-points, 6 steps) on 16 vCPUs (AMD EPYC), summing to 12 min.", "r²SCAN single point, 12 runs: from 46 s (18 atoms, 637 k-points) to 4.8 min (36 atoms, 320 k-points) on 16 vCPUs, summing to 25 min.", "Together these used 13 vCPU-hours.", "These runs were for 7 cuts of its faces together."]}}